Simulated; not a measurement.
{"formula": "Cu2MgO4", "space_group": "I4_1/a", "property": "refractive index and optical absorption", "method": {"name": "r²SCAN by independent particles, moved to HSE06's gap, without excitons, local fields, phonons or spin–orbit coupling", "program": "dft", "known_error": "In our test on pyrite, in which so large a shift was set by d levels, this method put the edge of absorption over 1 eV too high."}, "notes": ["The onsets share the error of HSE06's gap. In our one test on a compound with trivalent Cu, Ag or Au, the mixed-valent AgO, HSE06's gap was a few tenths of an eV narrower than the measured one, though it often overstates other metals' gaps between d levels.", "The remaining notes are on the crystal's structure and ground state.", "In our tests on oxides and fluorides of Cu or Ag that is beyond divalent, the gap in r²SCAN was typically 45 to 65% narrower than HSE06's, which may itself be too wide."], "caution": "Some of these results are doubtful; see the notes after them.", "structure": {"origin_choice": 2, "cell": {"a": 5.369, "c": 9.312}, "sites": [["Cu", "8c", 0, 0, 0], ["Mg", "4b", 0, 0.25, 0.625], ["O", "16f", 0.1568, 0.0468, 0.8272]], "relaxed_in": "r²SCAN", "starting_structure": "a calculated one from the Materials Project"}, "values": {"refractive_index_at_long_wavelengths": 2.76, "electronic_permittivity": 7.6, "refractive_index_at_589_nm": 3.21, "refractive_index_at_589_nm_by_polarisation": {"across c": 2.98, "along c": 3.64}, "birefringence_at_long_wavelengths": 0.524, "birefringence_at_589_nm": 0.662, "abbe_number": null, "onset_of_direct_absorption_at_1_per_μm_eV": 2.31, "onset_above_band_gap_eV": 0.19, "onset_of_direct_absorption_at_10_per_μm_eV": 2.69, "direct_absorption_at_589_nm_per_μm": 0, "efficiency_of_an_ideal_solar_cell_0.5_μm_thick_by_direct_absorption_percent": 15.7}, "ground_state": {"method": "r²SCAN", "program": "dft", "energy_above_hull_meV_per_atom": 11, "magnetic_order": "none"}, "notes_on_the_results": {"notes": ["The shift to HSE06's gap, of 1.12 eV, is probably set by d or f levels. It would then be false for the other transitions, and this spectrum far from the real one.", "Every transition is moved up by 1.12 eV, which makes the least direct gap 2.13 eV, as in HSE06. That is also its band gap, to within 0.02 eV.", "The transition across r²SCAN's least direct gap, at Γ, is forbidden or nearly so: its Kane energy 2|p|²/m is under 0.01 eV. The first transition at that point whose mean Kane energy is 1 eV or more lies 2.77 eV higher.", "The polarisations' onsets lie close together: their spread, from where one reaches 1 per μm to where all do, is 0.05 eV.", "Up to 9 eV, the mean ε₂, smoothed, has a peak of 18 at 3.8 eV.", "The mean index rises by 0.5743 from 656 to 486 nm, for an Abbe number of 3.9, which doesn't count, since the crystal absorbs at or near those wavelengths.", "Sunlight (AM1.5G) offers 12.1 mA/cm² above the band gap of 2.12 eV, of which a film 500 nm thick on a mirror, with no reflection at its front, absorbs 9.4. With only the radiative loss of a perfect absorber with that gap, a film's efficiency would be 15.7%. That is as uncertain as the absorption near the edge.", "The shift exceeds the gap that it corrects, so the strength of the absorption near the edge is uncertain.", "If this gap lies between the filled and the empty d levels of Cu, HSE06 may overstate it, since in pyrite it sets such levels over 1 eV farther apart than GW does (Zhang and Jiang, 2021, Front. Chem. 9, 747972). The onsets would then be too high, and the index too low.", "In hindsight, the test on AgO probably shows no error of HSE06's.", "The remaining notes are on the crystal's structure and ground state.", "The crystal's relaxation moved far from the starting structure."]}, "run_times": {"this_property": ["HSE06 single point with band energies (14 atoms, 5×5×5 k-mesh, bands at 1 k-point): 40 s on 16 vCPUs (AMD EPYC).", "r²SCAN single point with independent-particle optics, 2 runs (14 atoms, 245 k-points): 11 s (1 k-point for the optics, 18 empty bands) and 2.4 min (34 empty bands) on 4 vCPUs (AMD EPYC).", "Together these used 21 vCPU-minutes."]}}